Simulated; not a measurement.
{"guest": "H", "face": "C54-TiSi₂(131)", "about": "H on the face and between the atoms under it. That bears on whether it gathers at the face of a growing film of TiSi2, or is buried in it. The face was cut from the crystal with a = 4.81, b = 8.27, c = 8.54 Å, with Si and Ti outermost.", "coverage": "7 H atoms in the cell, or 9.5 on each nm². One goes under the face while the others stay on their sites.", "method": "Plane-wave PAW DFT in VASP 6.6.1, with its usual datasets at 450 eV. rev-vdW-DF2 made the structures, from the proposals of the learned potential PET-MAD. RPBE, BEEF-vdW and r²SCAN+rVV10 are single points on those, with all lengths scaled to each one's own lattice. The face is an ideal one, in a small cell with no other defect, and energies are electronic unless they say otherwise. The slab is Ti20Si40, 9.8 Å thick with its lowest 18 atoms held, in a cell of 0.74 nm² by 23.3 Å. Its k-mesh is 3×2 shifted for structures and 4×4 shifted for energies, which are extrapolated from a Gaussian smearing of 0.2 eV, and have a dipole correction. The slab's runs have no spin, and each state was tested for a magnet from one start in rev-vdW-DF2. Against rev-vdW-DF2's, lengths are +0.7% in RPBE, -0.1% in BEEF-vdW, -0.4% in r²SCAN+rVV10. A depth is measured from the surface that a ball of radius 4 Å traces as it rolls over the film's nuclei. An atom is on the face where that is negative, shallow down to 2.15 Å, and deep from there to 4.3 Å.", "search": "PET-MAD relaxed 64 layers on the lone atom's sites, and DFT 3 of them. The layer is the lowest whose atoms all stay apart and on the face. It was then lowered by 1 move of a single atom to a better site on the face. The atom that goes under is PET-MAD's most weakly bound, among those whose removal moves no other by over 0.9 Å, if there are any. PET-MAD relaxed 480 starts of that atom, on the face and under it, and found 99 minima that leave the other atoms on their sites. DFT relaxed the lowest few of each zone, and also started in up to three shallow holes where PET-MAD has no minimum. A zone's state is the lowest that ended there. Any structure in which whole planes of the film had slid was set aside, even if lower, since these values are for the unfaulted film. PET-MAD then tried 192 bands between near minima, and 96 pushes of the atom. A top is the highest saddle that DFT converged on the lowest route that was found between two states, and was followed down on both sides. A route may begin at any site on the face whose depth is less than −0.8 Å, since moves along the face are taken to be easier. A lower state or route may exist, and a hop this near the face needn't have the bulk's barrier. Last, as a test, each buried state with a film atom over 0.6 Å off its clean site was shaken at random, by about 0.08 Å an atom, and relaxed again. One such shake can miss an unstable state.", "known_errors": ["Our check against measurements, mostly quoted ones, had only lone atoms in pure metals, with no halogen and only two on a lattice site. It added the interstitials' zero-point energies. For the deepest H's energy against the enthalpy of solution in the bulk, in 14 cases (H), rev-vdW-DF2 was off by a mean 0.11 eV (24% of their mean size), and by 21% in the changes between them, which met our mark. The first figure is 42% in RPBE, 52% in BEEF-vdW and 23% in r²SCAN+rVV10. For the face's state against the deepest, beside the enthalpy of segregation, in 15 cases (C, S, Si and H), rev-vdW-DF2 was off by a mean 0.29 eV (23% of their mean size), and by 56% in the changes between them, which missed our mark. The first figure is 25% in RPBE, 25% in BEEF-vdW and 30% in r²SCAN+rVV10. Those on a lattice site were off by 0.70 eV (50%) and 0.75 eV (79%), against measurements that we had marked beforehand as weak.", "For the barriers against measured ones, most of which are of diffusion in the bulk and were set beside the inner hop's, in 15 cases (C, H, N and O), rev-vdW-DF2 was off by a mean 0.24 eV (18% of their mean size), and by 34% in the changes between them, which missed our mark. The first figure is 17% in RPBE, 19% in BEEF-vdW and 19% in r²SCAN+rVV10.", "In random samples, the differences between a case's states and tops moved by a mean 0.01 eV (1% of their mean size) and at most 0.10 eV, in 174 cases, with two more k-points each way in rev-vdW-DF2. Lone atoms' formation energies then moved by a mean 0.01 eV (1% of their mean size) and at most 0.14 eV, in 171 cases. The Bader charges' grid wasn't tested.", "Our DFT code, a second code with its own datasets, differed on the energies between states and tops by a mean 0.02 eV (1% of their mean size) and at most 0.14 eV, in 122 cases, and in r²SCAN+rVV10 by a mean 0.02 eV (1% of their mean size) and at most 0.15 eV, in 122 cases. It didn't repeat the formation energies.", "On lattice sites, a larger slab moved those differences in rev-vdW-DF2 by a mean 0.11 eV (13% of their mean size) and at most 0.53 eV, in 18 cases, and the formation energies by a mean 0.09 eV (5% of their mean size) and at most 0.59 eV, in 20 cases.", "Between the atoms, a larger slab moved those differences in rev-vdW-DF2 by a mean 0.08 eV (4% of their mean size) and at most 0.37 eV, in 9 cases, and the formation energies by a mean 0.05 eV (4% of their mean size) and at most 0.20 eV, in 9 cases.", "With three times the starts, on the same potential, 1 of 119 states and 1 of 15 tops were new or over 0.05 eV lower."], "states": {"on the face": {"mean_formation_energy_eV": {"from": "½ H2, in the gas", "rev-vdW-DF2": -0.21, "RPBE": -0.07, "BEEF-vdW": -0.08, "r²SCAN+rVV10": -0.24, "range": "0.17 eV, 113% of their mean size", "signs": "agree"}, "in_rev-vdW-DF2": {"depth_Å": -1.44, "height_over_the_clean_face's_outermost_atoms_Å": 1.0, "nearest_neighbours_Å": {"Si": [1.63], "Ti": [2.0]}, "nearest_other_guest_Å": 2.35, "bader_charge_e": -0.58, "largest_move_of_a_film_atom_Å": 0.26, "strain_energy_of_the_film_without_its_guests_on_the_structures_mesh_eV": 0.72, "wavenumbers_cm-1": "497 965 1403", "it_and_its_neighbours_Å": "H 0.00 0.00 1.00; Si -0.91 0.88 -0.03; Ti 0.70 -1.15 -0.48; H 1.87 -1.89 0.85; H 4.06 2.49 0.76; H -0.87 -4.40 1.03; H -2.01 1.21 1.14; H -3.97 -3.21 1.18; H 1.82 2.17 0.88"}}, "shallow": {"energy_over_that_on_the_face_eV": {"rev-vdW-DF2": 0.6, "RPBE": 0.67, "BEEF-vdW": 0.73, "r²SCAN+rVV10": 0.67, "range": "0.13 eV, 19% of their mean size", "signs": "agree"}, "in_rev-vdW-DF2": {"depth_Å": 1.28, "height_over_the_clean_face's_outermost_atoms_Å": -1.61, "nearest_neighbours_Å": {"Si": [1.75, 2.2], "Ti": [1.87, 1.94]}, "nearest_other_guest_Å": 3.73, "bader_charge_e": -0.56, "largest_move_of_a_film_atom_Å": 0.72, "strain_energy_of_the_film_without_its_guests_on_the_structures_mesh_eV": 1.12, "wavenumbers_cm-1": "479 1068 1248", "it_and_its_neighbours_Å": "H 0.00 0.00 -1.61; Si 0.41 -0.15 0.08; Ti 0.80 -1.56 -2.24; Ti -1.25 0.78 -2.87; Si 1.59 0.76 -2.92; H 4.12 -0.72 0.89; H -2.03 3.64 0.80; H 1.41 -3.17 1.00; H 0.46 2.50 1.12; H -1.84 -2.01 1.22; H 4.07 3.45 0.93"}}, "deep": {"energy_over_that_on_the_face_eV": {"rev-vdW-DF2": 0.69, "RPBE": 0.73, "BEEF-vdW": 0.81, "r²SCAN+rVV10": 0.76, "range": "0.12 eV, 16% of their mean size", "signs": "agree"}, "in_rev-vdW-DF2": {"depth_Å": 3.12, "height_over_the_clean_face's_outermost_atoms_Å": -3.57, "nearest_neighbours_Å": {"Si": [1.8, 1.91], "Ti": [1.83, 1.85]}, "nearest_other_guest_Å": 4.85, "bader_charge_e": -0.58, "largest_move_of_a_film_atom_Å": 0.33, "strain_energy_of_the_film_without_its_guests_on_the_structures_mesh_eV": 0.84, "wavenumbers_cm-1": "614 1059 1429", "it_and_its_neighbours_Å": "H 0.00 0.00 -3.57; Si 0.67 0.51 -1.98; Ti -0.87 -1.43 -2.85; Ti -0.91 1.23 -4.61; Si 0.53 -0.85 -5.20; H -3.79 -2.92 0.86; H -1.67 1.47 0.79; H -2.41 3.46 1.04; H 0.54 0.17 1.24; H -1.34 -4.22 1.18; H -3.90 1.23 0.89"}}}, "barriers": {"rates": "By transition-state theory for one atom, at kT/h over the highest in free energy of the top and the two states, with no tunnelling or count of equivalent paths. Only that atom vibrates, harmonically and as in rev-vdW-DF2, with modes under 50 cm⁻¹ raised to that. At a top it has the two modes across its own motion.", "°C": [200, 300, 400], "from the face to the shallow state": {"route": "PET-MAD's route has 2 saddles, of which DFT tried the highest 2. DFT tried the tops of 3 routes.", "inward": {"barrier_eV": {"rev-vdW-DF2": 0.91, "RPBE": 0.93, "BEEF-vdW": 1.02, "r²SCAN+rVV10": 0.94, "range": "0.11 eV, 12% of their mean size"}, "rev-vdW-DF2_zero_point_change_to_the_top_eV": -0.03, "rev-vdW-DF2_prefactor_at_300_°C_per_s": "8.6e+12", "log10_rate_constant_per_s": {"rev-vdW-DF2": [3.6, 5.2, 6.4], "RPBE": [3.3, 5.0, 6.2], "BEEF-vdW": [2.4, 4.3, 5.6], "r²SCAN+rVV10": [3.2, 4.9, 6.1], "range": [1.2, 0.9, 0.8]}}, "outward": {"barrier_eV": {"rev-vdW-DF2": 0.31, "RPBE": 0.26, "BEEF-vdW": 0.29, "r²SCAN+rVV10": 0.27, "range": "0.05 eV, 18% of their mean size"}, "rev-vdW-DF2_zero_point_change_to_the_top_eV": -0.03, "rev-vdW-DF2_prefactor_at_300_°C_per_s": "8.5e+12", "log10_rate_constant_per_s": {"rev-vdW-DF2": [9.9, 10.5, 10.9], "RPBE": [10.4, 10.9, 11.2], "BEEF-vdW": [10.1, 10.6, 11.0], "r²SCAN+rVV10": [10.3, 10.8, 11.1], "range": [0.5, 0.4, 0.3]}}, "top_in_rev-vdW-DF2": {"depth_Å": -0.17, "height_over_the_clean_face's_outermost_atoms_Å": -0.51, "nearest_neighbours_Å": {"Si": [1.7, 1.82], "Ti": [1.85]}, "nearest_other_guest_Å": 2.9, "bader_charge_e": -0.61, "largest_move_of_a_film_atom_Å": 0.73, "strain_energy_of_the_film_without_its_guests_on_the_structures_mesh_eV": 1.13, "wavenumbers_cm-1": "918 1442", "it_and_its_neighbours_Å": "H 0.00 0.00 -0.51; Si 1.50 -0.63 0.00; Si -1.79 -0.21 -0.77; Ti -0.27 1.77 -0.06; H -3.24 -1.14 0.87; H -1.09 3.22 0.80; H 2.39 -3.58 0.99; H 1.34 2.01 1.11; H -0.88 -2.36 1.15; H -3.30 3.05 0.94"}, "minima_on_its_two_sides_in_rev-vdW-DF2": {"outer": {"is": "on the face", "depth_Å": -1.4, "eV_against_the_top_on_the_structures_mesh": -0.81}, "inner": {"is": "shallow", "depth_Å": 0.69, "eV_against_the_top_on_the_structures_mesh": -0.22}}}, "from the shallow state to the deep state": {"route": "PET-MAD's route has 3 saddles, of which DFT tried the highest 3. DFT tried the tops of 3 routes.", "inward": {"barrier_eV": {"rev-vdW-DF2": 0.56, "RPBE": 0.53, "BEEF-vdW": 0.56, "r²SCAN+rVV10": 0.6, "range": "0.07 eV, 12% of their mean size"}, "rev-vdW-DF2_zero_point_change_to_the_top_eV": 0.0, "rev-vdW-DF2_prefactor_at_300_°C_per_s": "7.9e+12", "log10_rate_constant_per_s": {"rev-vdW-DF2": [6.9, 8.0, 8.7], "RPBE": [7.2, 8.2, 8.9], "BEEF-vdW": [6.8, 7.9, 8.7], "r²SCAN+rVV10": [6.5, 7.6, 8.4], "range": [0.7, 0.6, 0.5]}}, "outward": {"barrier_eV": {"rev-vdW-DF2": 0.47, "RPBE": 0.46, "BEEF-vdW": 0.48, "r²SCAN+rVV10": 0.51, "range": "0.05 eV, 10% of their mean size"}, "rev-vdW-DF2_zero_point_change_to_the_top_eV": -0.02, "rev-vdW-DF2_prefactor_at_300_°C_per_s": "9.1e+12", "log10_rate_constant_per_s": {"rev-vdW-DF2": [8.0, 8.9, 9.6], "RPBE": [8.2, 9.0, 9.6], "BEEF-vdW": [8.0, 8.9, 9.5], "r²SCAN+rVV10": [7.7, 8.7, 9.3], "range": [0.5, 0.3, 0.3]}}, "top_in_rev-vdW-DF2": {"depth_Å": 3.14, "height_over_the_clean_face's_outermost_atoms_Å": -3.65, "nearest_neighbours_Å": {"Si": [1.69, 1.71], "Ti": [1.74]}, "nearest_other_guest_Å": 5.08, "bader_charge_e": -0.69, "largest_move_of_a_film_atom_Å": 0.28, "strain_energy_of_the_film_without_its_guests_on_the_structures_mesh_eV": 0.91, "wavenumbers_cm-1": "1222 1629", "it_and_its_neighbours_Å": "H 0.00 0.00 -3.65; Si -0.16 0.51 -5.26; Si 1.40 -0.28 -2.72; Ti -1.54 -0.17 -2.85; H 3.87 -1.65 0.89; H -2.32 2.73 0.80; H 1.11 -4.16 1.05; H -0.07 1.48 1.20; H -1.95 -2.95 1.20; H 3.75 2.53 0.90"}, "minima_on_its_two_sides_in_rev-vdW-DF2": {"outer": {"is": "deep", "depth_Å": 2.76, "eV_against_the_top_on_the_structures_mesh": -0.37}, "inner": {"is": "deep", "depth_Å": 3.11, "eV_against_the_top_on_the_structures_mesh": -0.47}}}}, "run_times": ["rev-vdW-DF2 single points on a crystal at several volumes in VASP (6 atoms): 784 s on 16 vCPUs (AMD EPYC).", "RPBE single points on a crystal at several volumes in VASP (6 atoms): 281 s on 16 vCPUs (AMD EPYC).", "BEEF-vdW single points on a crystal at several volumes in VASP (6 atoms): 917 s on 16 vCPUs (AMD EPYC).", "r²SCAN+rVV10 single points on a crystal at several volumes in VASP (6 atoms): 1,004 s on 16 vCPUs (AMD EPYC).", "a search with the learned potential PET-MAD, 14 runs (60 to 67 atoms): 13 to 3,600 s each on 16 vCPUs (AMD EPYC, Intel Xeon).", "rev-vdW-DF2 relaxation of a slab in VASP, with the learned potential PET-MAD choosing the steps, 29 runs (60 to 67 atoms): 657 to 2,028 s each on 16 vCPUs (AMD EPYC, Intel Xeon).", "rev-vdW-DF2 single point on a slab in VASP, with Bader's charges by critic2, 13 runs (60 to 67 atoms): 593 to 2,604 s each on 16 vCPUs (AMD EPYC, Intel Xeon).", "RPBE, BEEF-vdW and r²SCAN+rVV10 single points on a slab in VASP, 8 runs (60 to 67 atoms): 2,057 to 5,016 s each on 16 vCPUs (AMD EPYC, Intel Xeon).", "rev-vdW-DF2 test for spin in VASP (60 atoms): 1,679 s on 16 vCPUs (Intel Xeon).", "rev-vdW-DF2 test for spin, force constants of a guest, and single point without it in VASP, 7 runs (67 atoms): 2,646 to 4,929 s each on 16 vCPUs (AMD EPYC, Intel Xeon).", "rev-vdW-DF2 search for a saddle in VASP, with the learned potential PET-MAD choosing the steps, 12 runs (67 atoms): 366 to 2,525 s each on 16 vCPUs (AMD EPYC, Intel Xeon).", "rev-vdW-DF2 relaxations from a saddle's two sides in VASP, with the learned potential PET-MAD choosing the steps, 3 runs (67 atoms): 785 to 3,495 s each on 16 vCPUs (AMD EPYC, Intel Xeon).", "rev-vdW-DF2 relaxation of a molecule, and its single points in four functionals, in VASP (2 atoms): 132 s on 16 vCPUs (AMD EPYC)."]}